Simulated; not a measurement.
{"formula": "Cs2Li2GeO4", "space_group": "P-1", "property": "Seebeck coefficient against doping and temperature", "of": {"carriers": "electrons"}, "method": {"name": "Boltzmann equation at a constant relaxation time, on r²SCAN's bands with spin–orbit coupling", "program": "The DFT code and BoltzTraP2 26.3.1", "known_error": "In our only tests with gaps over 1 eV in r²SCAN, on three oxides and TiCoSb, whose gaps reach 2.2 eV, it fell short of all 14 measured coefficients, typically by a third. Our checks add no k-points between the lines that a note describes, so a value can occasionally be off by several times what they show, above all where many bands cross near an edge, as in a supercell."}, "notes": ["Each mass is that of one parabolic band with as many electrons and the same conductivity or Seebeck coefficient.", "The values without an axis are for grains of all orientations side by side. In so low a symmetry the axes are the conductivity's principal ones, which are found anew at each doping and temperature.", "While one sign of carrier conducts, the coefficient depends on how the relaxation time changes with energy, and not on its length. The second set of values has scattering in proportion to the density of states, which in doped crystals missed measurements by more, nearly always falling short, and sometimes had the wrong sign.", "The highest power factor is sought among the dopings of 10¹⁷ to 10²¹ per cm³ that give the coefficient the carriers' own sign, and leave the Fermi level within 0.5 eV of the gap.", "Doping only moves the Fermi level in the static crystal's bands, which is crude at 10²¹ per cm³. Phonon drag and polarons are left out, and whether the crystal can be so doped or so heated isn't calculated.", "The remaining notes are on the crystal's structure and ground state.", "The gap in r²SCAN is typically 20 to 30% too narrow, by our tests."], "caution": "Some of these results are doubtful; see the notes after them.", "structure": {"cell": {"a": 5.678, "b": 5.825, "c": 9.434, "alpha": 84.25, "beta": 76.22, "gamma": 86.99}, "sites": [["Cs", "2i", 0.0174, 0.1487, 0.2875], ["Cs", "2i", 0.2859, 0.7306, 0.016], ["Li", "2i", 0.1946, 0.5866, 0.4215], ["Li", "2i", 0.4322, 0.1835, 0.4397], ["Ge", "2i", 0.3615, 0.3182, 0.7054], ["O", "2i", 0.1426, 0.3599, 0.5958], ["O", "2i", 0.2353, 0.2006, 0.8826], ["O", "2i", 0.4063, 0.8608, 0.3988], ["O", "2i", 0.4811, 0.4291, 0.2902]], "relaxed_in": "r²SCAN", "starting_structure": "a measured one from the Crystallography Open Database"}, "values": {"net_doping_per_cm3": [1e+18, 1e+19, 1e+20, 1e+21], "seebeck_coefficient_microvolt_per_K": {"300 K": [-385, -196, -60, null], "600 K": [-475, -280, -111, null], "900 K": [-529, -332, -151, null]}, "seebeck_coefficient_with_scattering_by_density_of_states_microvolt_per_K": {"300 K": [-339, -155, -36, null], "600 K": [-426, -233, -73, null], "900 K": [-476, -280, -104, null]}, "seebeck_coefficient_by_axis_microvolt_per_K": {"best conducting": {"300 K": [-385, -197, -61, null], "600 K": [-477, -282, -114, null], "900 K": [-532, -336, -156, null]}, "second": {"300 K": [-384, -195, -59, null], "600 K": [-474, -279, -109, null], "900 K": [-525, -329, -146, null]}, "third": {"300 K": [-384, -196, -60, null], "600 K": [-475, -280, -111, null], "900 K": [-528, -332, -151, null]}}, "conductivity_over_relaxation_time_1e18_per_ohm_m_s": {"300 K": [0.064, 0.64, 6.0, null], "600 K": [0.062, 0.61, 5.8, null], "900 K": [0.059, 0.59, 5.6, null]}, "conductivity_over_relaxation_time_by_axis_1e18_per_ohm_m_s": {"best conducting": {"300 K": [0.071, 0.7, 6.7, null], "600 K": [0.069, 0.68, 6.5, null], "900 K": [0.066, 0.66, 6.4, null]}, "second": {"300 K": [0.066, 0.65, 6.0, null], "600 K": [0.063, 0.62, 5.8, null], "900 K": [0.059, 0.59, 5.5, null]}, "third": {"300 K": [0.056, 0.56, 5.2, null], "600 K": [0.054, 0.53, 5.0, null], "900 K": [0.051, 0.51, 4.8, null]}}, "fermi_level_above_the_conduction_band_bottom_eV": {"300 K": [-0.05, 0.02, 0.17, null], "600 K": [-0.16, -0.03, 0.16, null], "900 K": [-0.29, -0.1, 0.13, null]}, "conductivity_mass_in_electron_masses": {"300 K": [0.44, 0.44, 0.47, null], "600 K": [0.46, 0.46, 0.49, null], "900 K": [0.48, 0.48, 0.51, null]}, "seebeck_mass_in_electron_masses": {"300 K": [0.43, 0.43, 0.44, null], "600 K": [0.43, 0.43, 0.44, null], "900 K": [0.44, 0.44, 0.44, null]}, "highest_power_factor_over_relaxation_time_1e10_W_per_m_K2_s": {"300 K": 2.7, "600 K": 7.4, "900 K": 13}, "doping_at_that_power_factor_per_cm3": {"300 K": 2e+19, "600 K": 7e+19, "900 K": 1e+20}, "seebeck_coefficient_at_that_power_factor_microvolt_per_K": {"300 K": -133, "600 K": -138, "900 K": -144}, "gap_of_these_bands_eV": 4.39}, "ground_state": {"method": "r²SCAN", "program": "dft", "energy_above_hull_meV_per_atom": 0, "magnetic_order": "none"}, "notes_on_the_results": {"notes": ["The bands have a gap of 4.39 eV, against a gap of 4.39 eV without spin–orbit coupling.", "Within 0.3 eV of their bottom, the conduction bands have minima at Γ (one valley).", "The sums count the calculated bands' states within 1.2 eV of the band edges, with BoltzTraP2's limit on the Fermi function's argument (fd._FD_XMAX) set to 60. For the second set, our script finds the mean squared velocity at each energy in bins of 0.005 meV, on up to eight randomly shifted k-meshes.", "BoltzTraP2 interpolated the bands from 652 k-points that symmetry leaves distinct, and misses further points near the edges by about 1 meV. The crystal's lattice planes lie up to 9.1 Å apart, so each k-point near a band edge was put on a line of 12 across the zone, at right angles to those planes. As a check, the sums were repeated with lines of half as many, and with a Fourier series that is smoother from one line to the next, each time with other random shifts. That changes the given tables of Seebeck coefficients and conductivities by 1% or less, with a coefficient's size taken as at least 86 μV/K and at most 500.", "A null Seebeck coefficient at one doping is where the Fermi level would lie over 0.5 eV beyond the gap, which wasn't calculated."]}, "run_times": {"this_property": ["r²SCAN+SOC single point with band energies, 3 runs (18 atoms, 32 k-points): from 22 s (bands at 53 k-points) to 51 s (bands at 105 k-points) on 16 vCPUs (AMD EPYC), summing to 1.8 min.", "r²SCAN+SOC single point with band energies, 2 runs (18 atoms, 32 k-points, bands at 233 k-points): 3.2 to 6.1 min each on 16 vCPUs (Intel Xeon).", "BoltzTraP2, band interpolation and Boltzmann transport, 3 runs (18 atoms, 15 bands): from 21 s (652 irreducible k-points) to 25 s (439 irreducible k-points) on 4 vCPUs (Intel Xeon), summing to 69 s.", "BoltzTraP2, band interpolation and search for valleys (18 atoms, 15 bands, 192 irreducible k-points): 3 s on 4 vCPUs (Intel Xeon).", "Together these used 3.0 vCPU-hours."]}}